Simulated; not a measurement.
{"series": "recombinative desorption, as the reaction changes (crystal: Si; face: (001)-2×1; cover of the other sites: H; site: neighbouring atoms of two dimers in one row; site's atoms: Si and Sn)", "what_changes": "the reaction", "about": "These values are gathered from the members' own records, and the series may have further members that aren't given here. A pair of members is compared in the methods that have both. The methods disagree on it if two put it in opposite orders, each by more than any stated margin, and it's otherwise too close to tell if one is within that margin. Signs are counted likewise. A percentage is null where the mean size is within the margin. Agreement between methods doesn't show that they're right.", "quantities": [{"quantity": "the barrier from the lowest earlier minimum on the surface to the saddle, in eV", "methods_and_checks": ["Plane-wave PAW DFT on slabs in the DFT code, with no zero-point terms. A learned potential proposed the structures, r²SCAN+rVV10 converged them, and any other method is a single point on those. This sort of step missed our check against measurements. Against 6 measured barriers to the desorption of H₂ from Si, Ge and diamond, and of HCl and HBr from Ge, with zero-point terms added and the lowest of our mechanisms for each, r²SCAN+rVV10 was off by 0.33 eV on average (15% of their mean size), and too high in 4. On the same structures the error was 0.34 eV (15%) in HSE06-D3(BJ), 0.43 eV (19%) in rev-vdW-DF2, 0.49 eV (21%) in RPBE. Of 8 differences over 0.3 eV between those cases, r²SCAN+rVV10 had the right sign in 8, and was off by 0.63 eV (39%) on average. Most of the references rest on desorption peaks with an assumed prefactor, and are uncertain by about 15%. The largest misses, on diamond, are each for one mechanism. RPBE has no dispersion term, so can put a state that dispersion binds, as it does a large adsorbed molecule, far too high. The methods' agreement is therefore also counted without it. A value “on a cluster” is a hybrid's on the slab, corrected to the named method on a cluster that is cut from it, and so isn't independent of that hybrid's."], "members": [{"member": "Cl* + H* → HCl(g), at neighbouring atoms of two dimers in one row (Si–Cl and Sn–H)", "note": "Its own record lists a doubt. Its saddle is very loose, or another motion's.", "r²SCAN+rVV10": 2.25, "CCSD(T) on a cluster": 2.31, "HSE06-D3(BJ)": 2.23, "rev-vdW-DF2": 1.93, "RPBE": 1.92, "ωB97M-V on a cluster": 2.36}, {"member": "H* + H* → H₂(g), at neighbouring atoms of two dimers in one row (Si–H and Sn–H)", "r²SCAN+rVV10": 1.64, "HSE06-D3(BJ)": 1.65, "rev-vdW-DF2": 1.34, "RPBE": 1.38, "ωB97M-V on a cluster": 2.08}], "agreement": {"margin": 0.03, "all methods but CCSD(T) on a cluster and RPBE and ωB97M-V on a cluster": {"on_each_member's_sign": {"agree": 2, "disagree": 0}, "on_each_pair's_order": {"agree": 1, "disagree": 0}}, "all methods": {"on_each_member's_sign": {"agree": 2, "disagree": 0}, "on_each_pair's_order": {"agree": 1, "disagree": 0}}, "HSE06-D3(BJ) against r²SCAN+rVV10": {"on_each_member's_sign": {"agree": 2, "disagree": 0}, "on_each_pair's_order": {"agree": 1, "disagree": 0}, "mean_difference": -0.005, "mean_absolute_difference_as_percent_of_the_mean_size": 0.8, "mean_absolute_difference_in_changes_between_members_as_percent_of_their_mean_size": 4.9}, "rev-vdW-DF2 against r²SCAN+rVV10": {"on_each_member's_sign": {"agree": 2, "disagree": 0}, "on_each_pair's_order": {"agree": 1, "disagree": 0}, "mean_difference": -0.31, "mean_absolute_difference_as_percent_of_the_mean_size": 15.9, "mean_absolute_difference_in_changes_between_members_as_percent_of_their_mean_size": 3.3}, "RPBE against r²SCAN+rVV10": {"on_each_member's_sign": {"agree": 2, "disagree": 0}, "on_each_pair's_order": {"agree": 1, "disagree": 0}, "mean_difference": -0.295, "mean_absolute_difference_as_percent_of_the_mean_size": 15.2, "mean_absolute_difference_in_changes_between_members_as_percent_of_their_mean_size": 11.5}, "ωB97M-V on a cluster against r²SCAN+rVV10": {"on_each_member's_sign": {"agree": 2, "disagree": 0}, "on_each_pair's_order": {"agree": 1, "disagree": 0}, "mean_difference": 0.275, "mean_absolute_difference_as_percent_of_the_mean_size": 14.1, "mean_absolute_difference_in_changes_between_members_as_percent_of_their_mean_size": 54.1}}}, {"quantity": "the largest rise on the whole way from the reactants to the products, any desorption included, in eV", "methods_and_checks": ["Plane-wave PAW DFT on slabs in the DFT code, with no zero-point terms. A learned potential proposed the structures, r²SCAN+rVV10 converged them, and any other method is a single point on those. This sort of step missed our check against measurements. Against 6 measured barriers to the desorption of H₂ from Si, Ge and diamond, and of HCl and HBr from Ge, with zero-point terms added and the lowest of our mechanisms for each, r²SCAN+rVV10 was off by 0.33 eV on average (15% of their mean size), and too high in 4. On the same structures the error was 0.34 eV (15%) in HSE06-D3(BJ), 0.43 eV (19%) in rev-vdW-DF2, 0.49 eV (21%) in RPBE. Of 8 differences over 0.3 eV between those cases, r²SCAN+rVV10 had the right sign in 8, and was off by 0.63 eV (39%) on average. Most of the references rest on desorption peaks with an assumed prefactor, and are uncertain by about 15%. The largest misses, on diamond, are each for one mechanism. RPBE has no dispersion term, so can put a state that dispersion binds, as it does a large adsorbed molecule, far too high. The methods' agreement is therefore also counted without it. A value “on a cluster” is a hybrid's on the slab, corrected to the named method on a cluster that is cut from it, and so isn't independent of that hybrid's."], "members": [{"member": "Cl* + H* → HCl(g), at neighbouring atoms of two dimers in one row (Si–Cl and Sn–H)", "note": "Its own record lists a doubt.", "r²SCAN+rVV10": 2.55, "HSE06-D3(BJ)": 2.55, "rev-vdW-DF2": 2.21, "RPBE": 1.92, "ωB97M-V on a cluster": 2.73}, {"member": "H* + H* → H₂(g), at neighbouring atoms of two dimers in one row (Si–H and Sn–H)", "r²SCAN+rVV10": 1.69, "HSE06-D3(BJ)": 1.72, "rev-vdW-DF2": 1.35, "RPBE": 1.38, "ωB97M-V on a cluster": 2.08}], "agreement": {"margin": 0.03, "all methods but RPBE and ωB97M-V on a cluster": {"on_each_member's_sign": {"agree": 2, "disagree": 0}, "on_each_pair's_order": {"agree": 1, "disagree": 0}}, "all methods": {"on_each_member's_sign": {"agree": 2, "disagree": 0}, "on_each_pair's_order": {"agree": 1, "disagree": 0}}, "HSE06-D3(BJ) against r²SCAN+rVV10": {"on_each_member's_sign": {"agree": 2, "disagree": 0}, "on_each_pair's_order": {"agree": 1, "disagree": 0}, "mean_difference": 0.015, "mean_absolute_difference_as_percent_of_the_mean_size": 0.7, "mean_absolute_difference_in_changes_between_members_as_percent_of_their_mean_size": 3.5}, "rev-vdW-DF2 against r²SCAN+rVV10": {"on_each_member's_sign": {"agree": 2, "disagree": 0}, "on_each_pair's_order": {"agree": 1, "disagree": 0}, "mean_difference": -0.34, "mean_absolute_difference_as_percent_of_the_mean_size": 16.0, "mean_absolute_difference_in_changes_between_members_as_percent_of_their_mean_size": 0.0}, "RPBE against r²SCAN+rVV10": {"on_each_member's_sign": {"agree": 2, "disagree": 0}, "on_each_pair's_order": {"agree": 1, "disagree": 0}, "mean_difference": -0.47, "mean_absolute_difference_as_percent_of_the_mean_size": 22.2, "mean_absolute_difference_in_changes_between_members_as_percent_of_their_mean_size": 37.2}, "ωB97M-V on a cluster against r²SCAN+rVV10": {"on_each_member's_sign": {"agree": 2, "disagree": 0}, "on_each_pair's_order": {"agree": 1, "disagree": 0}, "mean_difference": 0.285, "mean_absolute_difference_as_percent_of_the_mean_size": 13.4, "mean_absolute_difference_in_changes_between_members_as_percent_of_their_mean_size": 24.4}}}, {"quantity": "the reaction energy, in eV", "methods_and_checks": ["Plane-wave PAW DFT on slabs in the DFT code, with no zero-point terms. A learned potential proposed the structures, r²SCAN+rVV10 converged them, and any other method is a single point on those. This sort of step missed our check against measurements. Against 6 measured barriers to the desorption of H₂ from Si, Ge and diamond, and of HCl and HBr from Ge, with zero-point terms added and the lowest of our mechanisms for each, r²SCAN+rVV10 was off by 0.33 eV on average (15% of their mean size), and too high in 4. On the same structures the error was 0.34 eV (15%) in HSE06-D3(BJ), 0.43 eV (19%) in rev-vdW-DF2, 0.49 eV (21%) in RPBE. Of 8 differences over 0.3 eV between those cases, r²SCAN+rVV10 had the right sign in 8, and was off by 0.63 eV (39%) on average. Most of the references rest on desorption peaks with an assumed prefactor, and are uncertain by about 15%. The largest misses, on diamond, are each for one mechanism. RPBE has no dispersion term, so can put a state that dispersion binds, as it does a large adsorbed molecule, far too high. The methods' agreement is therefore also counted without it. A value “on a cluster” is a hybrid's on the slab, corrected to the named method on a cluster that is cut from it, and so isn't independent of that hybrid's."], "members": [{"member": "Cl* + H* → HCl(g), at neighbouring atoms of two dimers in one row (Si–Cl and Sn–H)", "note": "Its own record lists a doubt.", "r²SCAN+rVV10": 2.55, "HSE06-D3(BJ)": 2.55, "rev-vdW-DF2": 2.21, "RPBE": 1.89, "ωB97M-V on a cluster": 2.73}, {"member": "H* + H* → H₂(g), at neighbouring atoms of two dimers in one row (Si–H and Sn–H)", "r²SCAN+rVV10": 1.69, "HSE06-D3(BJ)": 1.72, "rev-vdW-DF2": 1.35, "RPBE": 1.23, "ωB97M-V on a cluster": 1.89}], "agreement": {"margin": 0.03, "all methods but RPBE and ωB97M-V on a cluster": {"on_each_member's_sign": {"agree": 2, "disagree": 0}, "on_each_pair's_order": {"agree": 1, "disagree": 0}}, "all methods": {"on_each_member's_sign": {"agree": 2, "disagree": 0}, "on_each_pair's_order": {"agree": 1, "disagree": 0}}, "HSE06-D3(BJ) against r²SCAN+rVV10": {"on_each_member's_sign": {"agree": 2, "disagree": 0}, "on_each_pair's_order": {"agree": 1, "disagree": 0}, "mean_difference": 0.015, "mean_absolute_difference_as_percent_of_the_mean_size": 0.7, "mean_absolute_difference_in_changes_between_members_as_percent_of_their_mean_size": 3.5}, "rev-vdW-DF2 against r²SCAN+rVV10": {"on_each_member's_sign": {"agree": 2, "disagree": 0}, "on_each_pair's_order": {"agree": 1, "disagree": 0}, "mean_difference": -0.34, "mean_absolute_difference_as_percent_of_the_mean_size": 16.0, "mean_absolute_difference_in_changes_between_members_as_percent_of_their_mean_size": 0.0}, "RPBE against r²SCAN+rVV10": {"on_each_member's_sign": {"agree": 2, "disagree": 0}, "on_each_pair's_order": {"agree": 1, "disagree": 0}, "mean_difference": -0.56, "mean_absolute_difference_as_percent_of_the_mean_size": 26.4, "mean_absolute_difference_in_changes_between_members_as_percent_of_their_mean_size": 23.3}, "ωB97M-V on a cluster against r²SCAN+rVV10": {"on_each_member's_sign": {"agree": 2, "disagree": 0}, "on_each_pair's_order": {"agree": 1, "disagree": 0}, "mean_difference": 0.19, "mean_absolute_difference_as_percent_of_the_mean_size": 9.0, "mean_absolute_difference_in_changes_between_members_as_percent_of_their_mean_size": 2.3}}}]}